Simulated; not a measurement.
{"formula": "Tl2PaPu2S6", "space_group": "C2/m", "property": "effective masses", "method": {"name": "r²SCAN+rVV10 without spin–orbit coupling or phonons, as the bare bands' conductivity masses, averaged over each edge's carriers at 300 K", "program": "The DFT code and BoltzTraP2 26.3.1"}, "notes": ["A carrier's mass is the harmonic mean over directions.", "The distance to the next band is the least at one k-point, among the states within 0.1 eV of the edge.", "The masses are averaged over magnetic domains.", "The moments are held in their order, which a real crystal may have lost at 300 K. Another order, even of nearly the same energy, can halve or double a heavy mass.", "Values are capped at 50 mₑ. A heavier mass is only rough, and the interpolation's noise can make it far too light.", "In reality an actinide's 5f bands are much changed by spin–orbit coupling and by correlation, which are left out, so the figures for any edge that is made of them are only a rough guide.", "The remaining notes are on the crystal's structure and ground state.", "Few compounds of Pa have been made, so a missing competing phase is likelier than usual.", "A partly filled 5f shell has several states in r²SCAN, and a calculation can end in one that is up to 0.1 eV per atom above the lowest, with another gap and another ranking of the magnetic orders.", "The ground state's moments on protactinium and plutonium are the spins alone, without the orbital moments that spin–orbit coupling brings. The real moments on protactinium and plutonium, and their order, may be quite different, or they may vanish.", "r²SCAN puts the filled 5f levels of protactinium and plutonium too high and the empty ones too low, so the real gap may be much wider than r²SCAN's.", "r²SCAN+rVV10 can choose the wrong magnetic order, or give one to a crystal that really has none."], "caution": "Some of these results are doubtful; see the notes after them.", "values": {"electron_mass_mₑ": "over 50", "electron_masses_by_direction_mₑ": {"along b": 46, "at 13° from c": "over 50", "at 13° from the normal to the bc plane": "over 50"}, "electron_density_of_states_mass_mₑ": 16, "effective_density_of_conduction_states_at_300_K_per_cm3": 1.6e+21, "distance_to_the_next_conduction_band_of_its_spin_eV": 0.02, "hole_mass_mₑ": "over 50", "hole_masses_by_direction_mₑ": {"along b": 36, "at 3° from a": "over 50", "at 3° from the normal to the ab plane": "over 50"}, "hole_density_of_states_mass_mₑ": 16, "effective_density_of_valence_states_at_300_K_per_cm3": 1.6e+21, "distance_to_the_next_valence_band_of_its_spin_eV": 0.63}, "structure": {"cell": {"a": 7.098, "b": 12.252, "c": 7.741, "beta": 107.93}, "sites": [["Tl", "4g", 0, 0.1687, 0], ["Pa", "2c", 0, 0, 0.5], ["Pu", "4h", 0, 0.3341, 0.5], ["S", "4i", 0.2555, 0, 0.2996], ["S", "8j", 0.2284, 0.1637, 0.6978]], "relaxed_in": "r²SCAN+rVV10", "starting_structure": "a calculated one from the Alexandria database"}, "ground_state": {"method": "r²SCAN+rVV10", "program": "dft", "energy_above_hull_meV_per_atom": 63, "magnetic_order": "antiferromagnetic"}, "notes_on_the_results": {"notes": ["Electrons: 46.0 mₑ along b, 80 at 13° from c and 120 at 13° from the normal to the bc plane, with a harmonic mean of 70. Their density-of-states mass, with all bands and valleys, is 15.7 mₑ. At the edge's own wavevector, the next band of its spin lies 0.05 eV higher. Among the states within 0.1 eV of the edge, that vertical distance falls to about 0.02 eV.", "Holes: 35.5 mₑ along b, 100 at 3° from a and 450 at 3° from the normal to the ab plane, with a harmonic mean of 75. Their density-of-states mass, with all bands and valleys, is 16.1 mₑ. At the edge's own wavevector, the next band of its spin lies 0.69 eV lower. Among the states within 0.1 eV of the edge, that vertical distance falls to about 0.63 eV.", "The gap of these bands, 0.17 eV, is well under HSE06's, 2.06, so their edges may be other states than the real ones, or have other shapes.", "The magnetic cell is twice as large as the crystal's primitive cell. That folds the bands, so the next band can be the same one, brought from another wavevector."], "on_the_method": {"known_error": "We have no test on magnets or on bands as narrow as its electrons' and holes', whose masses depend strongly on the functional, and whose real carriers often hop as small polarons."}}, "run_times": {"this_property": ["r²SCAN+rVV10 single point with band energies, with its SCF unconverged, 10 runs (22 atoms, 144 k-points, spin-polarised): from 6.3 min to 45 min (both of those: bands at 46 k-points) on 16 vCPUs, summing to 4.1 h.", "r²SCAN+rVV10 single point with band energies, 5 runs (22 atoms, 144 k-points, spin-polarised): from 30 min (bands at 1 k-point) to 47 min (bands at 46 k-points) on 32 vCPUs (Intel Xeon), summing to 3.2 h.", "BoltzTraP2, band interpolation and Boltzmann transport (22 atoms, 10 bands, 151 irreducible k-points): 3 s on 4 vCPUs (Intel Xeon).", "Together these used 170 vCPU-hours."]}}